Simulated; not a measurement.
{"formula": "NaLa2AgSe4", "space_group": "P2/m", "property": "spin–orbit splittings at the band edges", "method": {"name": "r²SCAN with spin–orbit coupling", "program": "dft", "known_error": "In our tests on 11 semiconductors with no atom heavier than tellurium, r²SCAN's split-off energies were typically 5% under the measured ones (in Carrier and Wei, arXiv:cond-mat/0403409), while its gaps are usually too narrow, and its spin splittings have had only one test against measurement (Sakano et al., arXiv:1205.3005)."}, "notes": ["The bands, and so the gap, were made self-consistent with spin–orbit coupling, with no atom moved.", "The crystal has an inversion, which with time reversal keeps every level twofold, so no band's spins are split.", "Coordinates of k are in the reciprocal axes of the conventional cell.", "The remaining notes are on the crystal's structure and ground state.", "r²SCAN+rVV10 puts Cu's and Ag's filled d levels too high, so such a compound's gap is typically 0.6 to 1.1 eV too narrow, and can close."], "structure": {"cell": {"a": 6.992, "b": 4.355, "c": 7.549, "beta": 111.56}, "sites": [["Na", "1a", 0, 0, 0], ["Ag", "1f", 0, 0.5, 0.5], ["La", "1e", 0.5, 0.5, 0], ["La", "1g", 0.5, 0, 0.5], ["Se", "2m", 0.245, 0, 0.7455], ["Se", "2n", 0.2503, 0.5, 0.2492]], "relaxed_in": "r²SCAN+rVV10", "starting_structure": "a calculated one from the Alexandria database"}, "values": {"r²SCAN_gap_without_the_coupling_eV": 2.04, "r²SCAN_gap_with_the_coupling_eV": 2.02, "valence_top_at": "zone-boundary point k = (0, 0, 0.5)", "conduction_bottom_at": "Γ", "valence_spin_splitting_meV": 0, "valence_spin_splitting_coefficient_α_eV_Å": 0, "conduction_spin_splitting_meV": 0, "conduction_spin_splitting_coefficient_α_eV_Å": 0}, "ground_state": {"method": "r²SCAN+rVV10", "program": "dft", "energy_above_hull_meV_per_atom": 56, "magnetic_order": "none"}, "notes_on_the_results": {"notes": ["Without the coupling, neither edge is a threefold level that lies clear of the other bands, so no split-off energy is given."]}, "run_times": {"this_property": ["r²SCAN single point, 2 runs (8 atoms): 11 s (48 k-points) and 15 s (180 k-points) on 4 vCPUs (Intel Xeon).", "r²SCAN single point with band energies, 5 runs (8 atoms, 48 k-points): from 9 s (bands at 17 k-points) to 21 s (bands at 109 k-points) on 4 vCPUs (Intel Xeon), summing to 73 s.", "r²SCAN+SOC single point with band energies (8 atoms, 48 k-points, with a search for the band edges over many further k-points): 10 s on 16 vCPUs (Intel Xeon).", "Together these used 9.3 vCPU-minutes."]}}